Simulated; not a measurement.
{"formula": "Zr3Bi", "space_group": "P4/mmm", "property": "plasma frequency and Fermi velocity", "method": {"name": "r²SCAN", "program": "The DFT code and BoltzTraP2 26.3.1", "known_error": "In our tests on 28 metals, its plasma frequencies missed the measured ones by 13% in the median and were mostly too high, most of all in the magnets Fe and FeSn, at 1.7 and 2.6 times the measured."}, "notes": ["BoltzTraP2 interpolated the bands from 704 irreducible k-points. The sums over the Fermi surface are at 300 K, without spin–orbit coupling. The plasma frequency is Drude's, unscreened. All electrons are taken to have one mean free path λ, which isn't calculated. Correlations that make electrons heavier are left out.", "These are the figures of the magnetic order that is given, and can change much with that order."], "caution": "The crystal's structure or ground state is in some doubt; see the notes after the results.", "values": {"plasma_frequency_eV": 3.99, "rms_fermi_velocity_1e5_m_per_s": 3.99, "resistivity_times_mean_free_path_1e-16_ohm_m2": 13.2, "lowest_plasma_frequency_eV": 3.98, "highest_plasma_frequency_eV": 3.99, "resistivity_times_mean_free_path_along_best_axis_1e-16_ohm_m2": 12.4, "resistivity_times_mean_free_path_along_worst_axis_1e-16_ohm_m2": 13.7}, "structure": {"cell": {"a": 4.632, "c": 4.29}, "sites": [["Zr", "1a", 0, 0, 0], ["Zr", "2e", 0, 0.5, 0.5], ["Bi", "1c", 0.5, 0.5, 0]], "relaxed_in": "r²SCAN", "starting_structure": "a calculated one from the Alexandria database"}, "ground_state": {"method": "r²SCAN", "program": "dft", "energy_above_hull_meV_per_atom": 76, "magnetic_order": "antiferromagnetic", "kind_of_order_is_decided_in_this_method": false}, "notes_on_the_results": {"notes": ["The plasma frequency is 3.99 eV in the ab plane and 3.98 along c, with a root mean square of 3.99. On their own k-mesh, these sums have 0.88 states per eV and atom at the Fermi level.", "The resistivity times λ is 13.7 × 10⁻¹⁶ Ω m² in the ab plane and 12.4 along c, with a harmonic mean of 13.2.", "The remaining notes are on the crystal's structure and ground state.", "The crystal lies 76 meV per atom above another structure of this formula, one from the Materials Project in space group I-4.", "The magnetic order is undecided, since the lowest states are too close to rank with confidence. DFT often gives a metal weak moments that the real one lacks, so this one's may not be real."]}, "run_times": {"this_property": ["r²SCAN single point with band energies, 7 runs (8 atoms, 1,078 k-points, spin-polarised): from 24 s (bands at 288 k-points) to 76 s (bands at 320 k-points) on 16 vCPUs (Intel Xeon), summing to 5.2 min.", "BoltzTraP2, band interpolation and Boltzmann transport, 4 runs (8 atoms, 12 bands): from 4 s (54 irreducible k-points) to 7 s (704 irreducible k-points) on 4 vCPUs (AMD EPYC), summing to 19 s.", "Together these used 84 vCPU-minutes."]}}